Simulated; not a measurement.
{"formula": "SnWO4", "space_group": "P2_13", "property": "Pockels effect", "method": {"name": "r²SCAN perturbation theory for χ⁽²⁾, the Raman tensors, the Born charges and the vibrations at Γ, in a clamped cell at 0 K and at low optical frequency", "program": "The DFT code, with our own scripts for combining those by Veithen, Gonze and Ghosez's formula", "known_error": "In our tests on ten bulk crystals with gaps over 1.5 eV in r²SCAN, a main entry was typically 16% from the measured one and 0.6 to 1.3 times it, but three or four times off against films of AlN and GaN, and other entries were rougher."}, "notes": ["r is in Voigt's notation, with x, y and z along a, b and c. Symmetry gives the entries that aren't listed, and all change sign in the inverted crystal.", "Each largest value is over all polarisations of the light and directions of the field. The field's sense, which isn't given, is the one that makes r positive, and its parts' signs follow that.", "A field E changes the refractive index n by −n³rE/2.", "A direction in square brackets is a lattice vector's.", "The values leave out spin–orbit coupling.", "The remaining notes are on the crystal's structure and ground state.", "A real form can lie above another if it is made at high pressure or temperature. DFT can also misrank two forms, as r²SCAN puts rutile above anatase, and hcp Co above bcc.", "In a wide-gap oxide of Ti, V, Nb, Ta, Mo or W, the gap in r²SCAN is typically 0 to 15% below the measured edge of absorption, by our tests.", "With spin–orbit coupling a gap in r²SCAN is usually too narrow, so it needn't be nearer the real one than the gap without."], "values": {"largest_r_pm_per_V": 0.32, "largest_n3r_pm_per_V": 2.58, "largest_n3r_over_the_permittivity_along_the_field_pm_per_V": 0.17, "of_the_largest_r": {"light_polarised": "along [111]", "field": "along [111]", "electrons_part_pm_per_V": 0.06, "ions_part_pm_per_V": 0.27, "clamped_permittivity_along_the_field": 14.7, "vibrations_that_give_most": [{"frequency_cm-1": 62, "part_pm_per_V": -0.94, "kinetic_energy": "45% on W, 37% on O and 18% on Sn"}, {"frequency_cm-1": 86, "part_pm_per_V": 0.66, "kinetic_energy": "55% on Sn, 27% on W and 17% on O"}, {"frequency_cm-1": 165, "part_pm_per_V": 0.56, "kinetic_energy": "58% on Sn, 29% on O and 12% on W"}]}, "r_pm_per_V": {"r41": -0.28}, "electrons_parts_pm_per_V": {"r41": -0.05}, "ions_parts_pm_per_V": {"r41": -0.23}, "refractive_index": 2.003}, "structure": {"cell": {"a": 7.361}, "sites": [["Sn", "4a", 0.3374, 0.3374, 0.3374], ["W", "4a", 0.6637, 0.6637, 0.6637], ["O", "4a", 0.8017, 0.8017, 0.8017], ["O", "12b", 0.0495, 0.3648, 0.2754]], "relaxed_in": "r²SCAN", "starting_structure": "a calculated one from the Open Quantum Materials Database"}, "ground_state": {"method": "r²SCAN", "program": "dft", "energy_above_hull_meV_per_atom": 28, "magnetic_order": "none"}, "notes_on_the_results": {"notes": ["The electrons' response keeps r²SCAN's own gap, which is about 4.0 eV on its k-mesh, though a mesh can miss the band edges. The cell is clamped, as above its acoustic resonances, so the part that a piezoelectric strain adds is left out.", "An assumed error of 0.06 eV/Å² in the force constants could change the largest r by about 0.19 pm/V.", "The product n³r is largest for about the same light and field as r.", "The ratio of n³r to the clamped permittivity along the field is largest for about the same light and field as r.", "The remaining notes are on the crystal's structure and ground state.", "Another structure of this formula, a measured one (COD 9007595) in space group Pnna, lies 26 meV per atom below the crystal."]}, "run_times": {"this_property": ["r²SCAN DFPT Raman tensors and χ⁽²⁾ with their ground state (24 atoms, 3×3×3 k-mesh, further k-points of its own for the field's response): 82 s on 16 vCPUs (AMD EPYC).", "r²SCAN DFPT Γ-point phonons, permittivity and Born charges with their ground state (24 atoms, 3×3×3 k-mesh, further k-points of its own for the field's response): 54 s on 16 vCPUs (AMD EPYC).", "Together these used 36 vCPU-minutes."]}}